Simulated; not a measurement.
{"formula": "FeAs2", "space_group": "Pnnm", "property": "relaxed structure and formation energy", "method": {"name": "r²SCAN", "program": "dft", "known_error": "On compounds other than oxides and halides in our tests, it missed measured formation enthalpies by 0.06 eV per atom and volumes by 1.6% on average. Its competing phases and elements may have used any of our builds. Put on one zero, their energies agreed within 0.13 meV per atom in nine of ten, but about one magnetic run in fifty ended in another state."}, "notes": ["A learned potential took the relaxation's first steps, and DFT finished it. No distortion of lower symmetry was looked for, except any that an order of spins or orbitals brings, so the crystal may be unstable against one.", "The hull is built from a list of measured and predicted phases of these elements, in the same method. Most of those were relaxed by a learned potential and then loosely by DFT, which in a few left the potential's cell as it was.", "In our tests the cohesive energies of 22 transition metals missed by 0.4 eV per atom on average, and a compound carries its elements' errors in proportion.", "r²SCAN puts the magnetic metals Cr, Fe and Co too low in energy beside many of their compounds, so one that has been made can seem unstable, most of all where that element is among its competing phases. In our tests, the formation energies of CoSb, Co₂P, Zr₂Co, HfCo₂, FeGe, FeSi and Cr₃Si lay about 0.1 to 0.2 eV per atom above measured ones, but those of Pt's alloys with Cr or Fe (CrPt₃, FePt, FePt₃ and Fe₃Pt) lay about as far below."], "caution": "Some of these results are doubtful; see the notes after them.", "structure": {"cell": {"a": 5.25, "b": 5.966, "c": 2.873}, "sites": [["Fe", "2a", 0, 0, 0], ["As", "4g", 0.1787, 0.363, 0]], "relaxed_in": "r²SCAN", "before_relaxation": {"source": "a measured one from the Crystallography Open Database", "space_group": "Pnnm", "cell": {"a": 5.3, "b": 5.984, "c": 2.882}, "sites": [["Fe", "2a", 0, 0, 0], ["As", "4g", 0.176, 0.3625, 0]]}}, "values": {"formation_energy_eV_per_atom": -0.134, "energy_above_hull_meV_per_atom": 0, "cohesive_energy_eV_per_atom": 3.6, "band_gap_eV": 0.51, "gap_is_direct": false, "least_direct_gap_eV": 0.67, "density_g_per_cm3": 7.59, "volume_Å3_per_atom": 15.0, "magnetic_order": "none", "dimensions_of_bonding": 3, "is_polar": false, "nearest_neighbours_Å": {"Fe–As": 2.36}, "neighbours": {"Fe": "6 As at 2.36 Å and 2 Fe at 2.87 Å [FeAs₆ octahedron, angles 75 to 105°]", "As": "3 Fe at 2.36 Å and 1 As at 2.49 Å"}, "lowest_mixture_of_other_formulas": [{"formula": "FeAs3", "space_group": "Im-3", "share_of_atoms": 0.667, "formation_energy_eV_per_atom": -0.084, "structure_is_by_analogy": true}, {"formula": "FeAs", "space_group": "Pnma", "share_of_atoms": 0.333, "formation_energy_eV_per_atom": -0.105, "structure_is_from": "the Materials Project"}], "energy_above_that_mixture_meV_per_atom": -43}, "measured": ["Measured at an unlisted temperature: a = 5.300 Å, b = 5.984 Å and c = 2.882 Å (Lutz et al., Zeitschrift für anorganische und allgemeine Chemie, 1987; COD 9012340). The relaxed volume is 1.6% smaller. In the measured cell, the relaxed fractional coordinates put every atom within 0.02 Å of its measured place.", "The measured band gap is 0.2 eV, above 200 K, from thermally activated resistivity, on a single crystal, taken here to be of the form with space group Pnnm (Sun et al., arXiv:0910.0784, 2009).", "Measurements find no magnetic order, from the magnetic susceptibility, on a single crystal (Sun et al., arXiv:0910.0784, 2009).", "The measured melting point is 1293 K (quoted by Seitkan et al., ACS Omega, 2020).", "The measured standard entropy is 26.7 J/(K·mol of atoms), at 298 K (assessed by Robie and Hemingway, U.S. Geological Survey Bulletin 2131, 1995).", "The measured highest quadrupole resonance of its As atoms is 71.05 MHz, for ⁷⁵As, at room temperature, by spin-echo nuclear quadrupole resonance, on a coarse powder (Lehmann-Horn et al., Geophysical Research Letters, 2014).", "The measured isomer shift of its Fe atoms is 0.29 mm/s, against α-iron, by Mössbauer spectroscopy, on a natural mineral (Bindi et al., The Canadian Mineralogist, 2012).", "The measured quadrupole splitting of its Fe atoms is about 1.68 mm/s, at 298 K (quoted by Evans et al., Geochimica et Cosmochimica Acta, 1982).", "A measured gap includes the effects of vibrations and of spin–orbit coupling, which usually narrow it, and an optical one is lower again by the exciton's binding. Where the gap is indirect, a value that isn't said to be direct or indirect may be the lowest direct gap.", "Measured: band gap 0.2 eV (marcasite, single crystal, electrical resistivity).", "Measured: density 7.4 g/cm³ (loellingite).", "Measured: formation enthalpy -86 kJ/mol (powder, high-temperature calorimetry by Stolyarova).", "Measured: formation enthalpy -44 kJ/mol (orthorhombic).", "Measured: volume 15.23 Å³/atom (diffraction).", "Measured: volume 15.24 Å³/atom (diffraction)."], "notes_on_the_results": {"notes": ["With a gap as narrow as this crystal's, r²SCAN can put the wrong valley lowest, as it does in Ge.", "Through its 6 As, Fe shares edges with 2 Fe, and corners with 8 Fe (Fe–As–Fe 127°).", "The formation energy is relative to ferromagnetic bcc Fe and black As (not its usual form).", "Another structure of this formula, one built by analogy with a form of NiAs₂, in space group Pbca, lies 107 meV per atom above the crystal.", "The relaxed crystal is itself among the listed phases, one from the Materials Project, and the Materials Project or the COD lists a sample in its space group.", "No moments survive from a start with parallel spins. The first, coarse run had moments, which died in the relaxation.", "The band gap is indirect, from a point near k = (0, 0.48, 0.2) to a point near k = (0, 0, 0.27). The least direct gap lies at a point near k = (0, 0.2, 0.27). Here k is in the reciprocal axes of the conventional cell.", "At its size, the gap in r²SCAN is typically 20 to 40% too narrow, by our tests, and can be under half the real one."]}, "run_times": {"relaxation_and_ground_state": ["r²SCAN single point, 3 runs (6 atoms): from 10 s (108 k-points, spin-polarised) to 13 s (480 k-points) on 4 vCPUs (AMD EPYC), summing to 33 s.", "r²SCAN relaxation, 2 runs (6 atoms, 440 k-points, spin-polarised): 10 s (6 steps) and 14 s (7 steps) on 16 vCPUs (AMD EPYC).", "r²SCAN single point with band energies, 3 runs (6 atoms, 270 k-points): from 9 s (bands at 38 k-points) to 15 s (bands at 248 k-points) on 4 vCPUs (AMD EPYC), summing to 33 s.", "Together these used 11 vCPU-minutes."]}}